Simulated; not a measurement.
{"step": "NH3* + I* → NH2* + HI*", "face": "Mo₅Si₃(110)", "about": "Part of a network of reactions for the thermal atomic layer deposition of Mo5Si3 on itself. The slab was cut from the crystal at rev-vdW-DF2's lattice (a = 9.661, c = 4.905 Å), and is 6.8 Å thick, with its lowest 39% of atoms held and Si outermost. In rev-vdW-DF2 it had the lowest surface energy of 18 endings of 3 low-index faces that aren't polar, each in its smallest cell, at chemical potentials midway between those of the film's equilibria with its two neighbouring solids. In rev-vdW-DF2's tests of this slab with Cl, CO and an adatom, a finer k-mesh than the energies' moved an energy of adsorption by up to 0.01 eV (0.7%), a wider cell (where the site was the same) by 0.010 eV (0.5%), and more held layers by 0.11 eV (5.8%), where the percentages are of those energies' mean size.", "method": "Plane-wave PAW DFT in our DFT code. rev-vdW-DF2 made the structures and vibrations, from starts that learned potentials proposed, and r²SCAN+rVV10, optB88-vdW and RPBE are single points on those structures. optB88-vdW is close kin to rev-vdW-DF2, so their agreement shows little, and RPBE has no dispersion, so it binds large fragments too weakly. A star marks what is adsorbed. Each fragment is alone in its cell on a clean face, where a film that grows is crowded and rough. Energies are electronic, with no zero-point energy unless they say so. The slab is Mo30Si24, with its lowest 21 atoms held, in a cell of 1.01 nm² by 22.5 Å, with a dipole correction. Its k-mesh is 2×2 shifted for structures and 3×3 for energies, which are extrapolated from a Gaussian smearing of 0.2 eV. Each energy had a search for lower electronic states. rev-vdW-DF2's also tested for a magnet, and the other methods have spin only where it found one. Wavenumbers are with the slab held still, so by the reduced mass the stretch of a bond to one of its atoms is too low, by up to about half where that atom is much the lighter. Reactants and products are each at their lowest found, and apart, from runs that aren't among those timed here. Atoms count as bonded within 1.22 times the sum of their covalent radii plus 0.1 Å, and hollows of different stacking aren't told apart.", "search": "The learned potential PET-MAD began 18 scans and 40 guesses with the bonds half made, and refined the lowest, which it also tried at 24 other places. Another learned potential climbed from 32 copies of the lowest tops. DFT tried 3 of the lowest paths, and a lower one may exist. Moves between sites and conformers are taken to be faster than the step. One calculator jumped between all these structures, which is the likely cause of any warning on its trajectory's energy.", "known_errors": ["Against 15 barriers of small molecules on Ru, Rh, Ir and NiAl, derived from measurements (three are those of functionals that match molecular beams, one of them RPBE), the mean absolute error was 0.41 eV (46% of the mean size) in rev-vdW-DF2, 0.50 (55%) in r²SCAN+rVV10, 0.35 (39%) in optB88-vdW and 0.16 (18%) in RPBE. On average rev-vdW-DF2 put the 7 from the gas 0.56 eV (77%) too low, the 5 splittings on the surface 0.29 eV (31%) too low and the 3 recombinations 0.28 eV (22%) too high. In rev-vdW-DF2, 29 differences between them of over 0.2 eV (0.87 on average) were 58% off, and 86% had the right sign. So rev-vdW-DF2 missed our pass mark (0.2 eV and 25%, with differences under 50% off and 85% right in sign). RPBE met it. Trends between faces are barely tested. No measured case had a halogen, a precursor or a large ligand, or was on Mo or a silicide.", "A random 162 steps were searched again on PET-MAD alone, about three times as hard and from another seed. In rev-vdW-DF2 its top was over 0.1 eV lower (about 14% of a typical barrier) in 24, and that much higher in 11. Only 10 of the lower ones were converged saddles that lead to the products, and those were at most 0.5 eV lower.", "As a test of the program alone, VASP made r²SCAN+rVV10 single points on the same structures for 1099 steps of smaller fragments without spin. Its barriers differed from our DFT code's by a mean 0.004 eV (0.6% of their mean size), and by at most 0.03."], "outcome": "The top is a saddle that was converged on DFT's forces, with a negative curvature along its mode. DFT relaxations from its two sides gave the structures before and after it. Those could stop at 0.05 eV/Å, so either may be a shelf and no true minimum.", "top_above_the_reactants_eV": {"rev-vdW-DF2": 1.96, "r²SCAN+rVV10": 2.02, "optB88-vdW": 1.98, "RPBE": 1.97, "range": "0.06 eV, 3% of their mean size (0.06 eV without RPBE)"}, "reaction_energy_eV": {"rev-vdW-DF2": 1.13, "r²SCAN+rVV10": 1.19, "optB88-vdW": 1.16, "RPBE": 1.23, "range": "0.10 eV, 8% of their mean size (0.06 eV without RPBE)", "signs": "agree"}, "rates": {"about": "By transition-state theory, at kT/h over the highest in free energy of the top and the two sides, with no tunnelling, diffusion or count of equivalent paths. Where two fragments meet, a constant is per site, and is to be multiplied by both coverages. The adsorbate's atoms vibrate harmonically on a rigid slab, with imaginary modes and those under 50 cm⁻¹ raised to that, which understates the entropy of what is loosely bound.", "°C": [200, 300, 400], "forward": {"rev-vdW-DF2_zero_point_change_to_the_top_eV": -0.19, "rev-vdW-DF2_prefactor_over_the_top_at_300_°C_per_s": "2.7e+12", "log10_rate_constant_per_s": {"rev-vdW-DF2": [-6.5, -3.1, -0.8], "r²SCAN+rVV10": [-7.1, -3.6, -1.2], "optB88-vdW": [-6.7, -3.3, -0.9], "RPBE": [-6.5, -3.2, -0.8], "range": [0.6, 0.5, 0.4], "range_without_RPBE": [0.6, 0.5, 0.4]}}, "backward": {"rev-vdW-DF2_zero_point_change_to_the_top_eV": -0.05, "rev-vdW-DF2_prefactor_over_the_top_at_300_°C_per_s": "1.9e+13", "log10_rate_constant_per_s": {"rev-vdW-DF2": [5.0, 6.5, 7.5], "r²SCAN+rVV10": [5.0, 6.5, 7.5], "optB88-vdW": [5.1, 6.6, 7.6], "RPBE": [6.0, 7.3, 8.2], "range": [1.0, 0.8, 0.7], "range_without_RPBE": [0.1, 0.1, 0.1]}}}, "in_rev-vdW-DF2": {"apart": {"NH3*": "N to 1 Mo", "I*": "I to 2 Mo", "HI*": "I to 2 Mo", "NH2*": "N to 2 Mo"}, "along_the_path": {"before": {"eV_against_the_top_on_the_structures_mesh": -1.67, "parting_N1–H4_Å": 1.03, "forming_H4–I5_Å": 2.84, "bonded": "N to 1 Si; I to 2 Mo"}, "top": {"eV_against_the_top_on_the_structures_mesh": 0.0, "parting_N1–H4_Å": 2.25, "forming_H4–I5_Å": 1.7, "bonded": "N to 1 Si; I to 2 Mo"}, "after": {"eV_against_the_top_on_the_structures_mesh": -0.13, "parting_N1–H4_Å": 3.47, "forming_H4–I5_Å": 1.7, "bonded": "N to 1 Si; I to 2 Mo"}}, "at_the_top": {"bonds_to_the_slab_Å": {"N1–Si(s)": [1.78], "I5–Mo(s)": [2.83, 3.0]}, "own_bonds_Å": {"N1–H2": 1.02, "N1–H3": 1.02, "H4–I5": 1.7}, "bader_charge_e": -0.66, "bader_charges_e": {"N1": -1.44, "H2": 0.36, "H3": 0.37, "H4": 0.01, "I5": 0.05}, "work_function_eV": {"clean": 4.92, "with_it": 4.01}, "d_band_centre_of_the_bonded_atoms_when_clean_eV": -0.32, "largest_move_of_a_slab_atom_Å": 0.1, "wavenumbers_cm-1": "350i 44 60 92 171 221 407 514 546 608 814 1498 1688 3369 3472", "structure_Å": "N1 0.00 0.00 1.87; H2 -0.63 0.65 2.36; H3 0.91 -0.01 2.34; H4 -1.56 -1.59 2.19; I5 -3.16 -1.38 1.64; Si(s) 0.03 0.10 0.10; Mo(s) -2.33 -0.55 -0.93; Mo(s) -4.11 -2.58 -0.94"}}, "run_times": ["a search for a fragment's poses with the learned potential PET-MAD (58 atoms): 68 s on 16 vCPUs (Intel Xeon).", "a search for a step's saddles with the learned potential PET-MAD (59 atoms): 1,577 s on 16 vCPUs (Intel Xeon).", "rev-vdW-DF2 search for a saddle and its ends in our DFT code, with the learned potential PET-MAD choosing the steps, 2 runs (59 atoms): 260 to 4,104 s each on 16 vCPUs (Intel Xeon).", "rev-vdW-DF2 relaxation of a slab in our DFT code (54 atoms): 20 s on 16 vCPUs (AMD EPYC).", "rev-vdW-DF2 single point on a slab in our DFT code, with a search for lower electronic states, 3 runs (54 to 59 atoms): 14 to 212 s each on 16 vCPUs (AMD EPYC, Intel Xeon).", "r²SCAN+rVV10 single point on a slab in our DFT code, with a search for lower electronic states, 2 runs (54 to 59 atoms): 105 to 136 s each on 16 vCPUs (Intel Xeon).", "optB88-vdW single point on a slab in our DFT code, with a search for lower electronic states, 2 runs (54 to 59 atoms): 19 to 28 s each on 16 vCPUs (AMD EPYC, Intel Xeon).", "RPBE single point on a slab in our DFT code, with a search for lower electronic states, 2 runs (54 to 59 atoms): 16 to 24 s each on 16 vCPUs (AMD EPYC).", "searches for saddles and their ends with a learned potential, and not DFT (59 atoms): 33 s on one shared H100.", "rev-vdW-DF2 force constants of an adsorbate by finite differences in our DFT code (59 atoms): 398 s on 16 vCPUs (AMD EPYC)."]}